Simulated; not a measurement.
{"material": "amorphous Sb₁₇Ge₁₃Te₅₉Se₁₁", "family": "selector and phase-change alloys", "design": {"base": "Te", "second": "Se", "second_percent": 11, "third": "Ge", "third_percent": 13, "fourth": "Sb", "fourth_percent": 17}, "nominal_atomic_percent": {"Ge": 13.0, "Sb": 17.0, "Se": 11.0, "Te": 59.0}, "method": "One cell of this glass, which learned potentials quenched from the melt and DFT then relaxed. One cell's values scatter about the glass's. The melts were cooled under a load, which was chosen to bring six trial glasses near their measured densities. So fast a quench leaves more disorder than a real glass has, and the composition may really crystallise or unmix. VASP then calculated the cells in r²SCAN+rVV10 at one k-point, without spin. A learned potential proposes how the ions follow a strain or a field, and directions in which it slides are pinned. That can leave one cell's modulus a fifth too high. The moduli are Voigt's averages, an upper bound. Neighbours are counted within 0.4 Å of the sum of their covalent radii but not across four-membered rings, and their means are over the atoms. The mean bond length averages each kind of bond's median. The formation energy is from the elements' crystals and molecules, with no correction. The electrons' responses are plain r²SCAN's. The spectrum is of independent electrons on a finer mesh, with the empty bands raised by HSE06's shift. Tauc's line is fitted where α is 100,000 to 400,000 per cm. The index is at 1550 nm, from that spectrum alone. The index leaves out the defects' absorption, below the Tauc gap or under 0.25 eV in r²SCAN. A nearly gapless cell's index can be a fifth from the others'.", "check_against_measurements": {"summary": "Against measurements on chalcogenide films and glasses, this method's mean error, and its root-mean-square error in a change, were: density 3% low and 4% (32 cases, and 1 with no value); Young's modulus 14% low and 20% (32 cases); index 7% high and 11% (18 cases); dielectric constant κ 4% high and 24% (8 cases, and 2 with no value); Tauc gap 22% low and 29% (27 cases). Over amorphous materials of all sorts, they were 1% high and 2% for 50 bond lengths, and 1% high and 13% for 53 coordination numbers. Between like materials the Tauc gap did no better than predicting no change. There were too few cases to judge dielectric constant κ. No formation energy or thermal conductivity was compared.", "properties": {"density": {"bar": "met", "least_change_taken_as_resolved": "10%"}, "Young's modulus": {"bar": "missed, with an error in a change of 20%, against a bar of 13% and 44% for predicting no change", "least_change_taken_as_resolved": "22%"}, "refractive index": {"bar": "missed, with an error in a change of 11%, against a bar of 3.5% and 22% for predicting no change", "least_change_taken_as_resolved": "13%"}, "mean bond length": {"bar": "missed, with an error in a change of 2.7% among films, against a bar of 2% and 22% for predicting no change", "least_change_taken_as_resolved": "4%"}, "mean coordination number": {"bar": "missed, with an error in a change of 13% (15% among films), against a bar of 10% and 69% for predicting no change", "least_change_taken_as_resolved": "17%"}}, "failed": {"Tauc gap, between like materials": "an error in a change of 29%, against a bar of 9% and 24% for predicting no change"}}, "atoms_in_the_cell": {"Ge": 13, "Sb": 18, "Se": 11, "Te": 60}, "density_g_per_cm3": 5.543, "youngs_modulus_gpa": 20.405, "mean_coordination": 2.49, "mean_bond_length_angstrom": 2.743, "formation_energy_ev_per_atom": 0.005, "bulk_modulus_gpa": 17.977, "shear_modulus_gpa": 7.783, "failures": [], "structure_from_the_learned_potential": {"cubic_cell_side_angstrom": 15.062, "positions_angstrom": {"Ge": [[4.174, 10.298, 1.392], [2.69, 2.247, 7.878], [13.255, 14.285, 10.523], [10.774, 4.992, 5.466], [6.066, 9.61, 4.86], [2.001, 5.191, 9.883], [2.981, 12.534, 0.492], [4.698, 7.191, 11.441], [14.084, 6.645, 15.059], [1.181, 1.839, 11.596], [2.612, 1.478, 2.294], [7.296, 5.922, 4.164], [9.877, 2.253, 14.169]], "Sb": [[11.057, 5.61, 12.516], [5.257, 10.332, 8.567], [9.069, 8.068, 0.782], [11.999, 4.125, 1.555], [3.834, 6.831, 6.845], [9.433, 0.108, 2.596], [7.14, 13.615, 9.543], [13.584, 13.161, 5.764], [9.489, 12.008, 5.179], [5.964, 2.714, 3.611], [13.936, 4.535, 7.884], [14.954, 12.793, 13.751], [10.454, 7.225, 8.791], [4.781, 1.4, 11.108], [7.768, 0.619, 13.595], [11.2, 11.744, 12.129], [5.283, 6.624, 0.225], [12.126, 10.217, 0.847]], "Se": [[2.428, 6.489, 11.781], [5.748, 7.653, 3.529], [2.633, 12.758, 13.234], [11.206, 13.445, 3.376], [10.922, 14.154, 11.037], [7.198, 4.564, 2.214], [5.263, 12.886, 7.92], [13.531, 4.536, 14.18], [0.177, 3.795, 10.577], [3.605, 3.552, 2.88], [3.881, 3.964, 9.046]], "Te": [[10.852, 8.727, 13.697], [6.02, 11.602, 3.181], [5.51, 13.88, 11.933], [7.672, 10.594, 10.654], [4.473, 14.721, 1.574], [8.458, 11.836, 13.106], [10.178, 10.456, 9.316], [6.616, 1.349, 8.498], [9.587, 7.066, 4.454], [10.794, 2.701, 11.703], [0.086, 10.167, 14.973], [13.028, 10.651, 8.099], [10.538, 2.958, 3.934], [14.016, 0.298, 8.277], [1.539, 7.353, 3.585], [1.208, 6.862, 7.992], [3.059, 2.198, 13.342], [0.631, 10.15, 7.344], [5.908, 2.164, 14.98], [11.682, 9.897, 5.522], [2.341, 0.329, 9.733], [14.678, 3.777, 2.872], [13.959, 0.132, 3.877], [12.579, 7.279, 1.996], [1.496, 6.12, 1.062], [4.493, 1.026, 6.464], [9.507, 10.487, 2.118], [2.018, 10.02, 3.157], [6.642, 9.05, 14.777], [3.441, 13.16, 3.945], [2.785, 10.225, 10.079], [8.057, 2.623, 10.924], [0.853, 3.088, 6.295], [14.279, 11.913, 10.792], [1.666, 0.378, 4.544], [9.796, 4.5, 7.838], [7.873, 9.783, 6.683], [14.082, 0.721, 12.547], [13.233, 5.878, 5.466], [12.869, 6.612, 10.021], [9.638, 0.729, 6.321], [1.226, 12.79, 6.63], [3.733, 9.7, 6.222], [0.602, 13.111, 1.471], [6.359, 4.286, 5.948], [11.84, 1.363, 0.602], [6.029, 5.451, 12.835], [0.655, 2.228, 0.756], [5.73, 7.026, 9.008], [11.988, 12.879, 14.67], [7.595, 14.502, 4.829], [9.442, 4.784, 14.816], [11.978, 2.395, 8.141], [14.401, 8.268, 13.045], [2.909, 8.116, 14.663], [4.602, 9.77, 12.144], [8.047, 13.662, 0.616], [10.115, 13.299, 7.664], [8.833, 6.743, 11.045], [13.687, 10.871, 3.89]]}}, "structure_relaxed_by_dft": {"cubic_cell_side_angstrom": 15.173, "positions_angstrom": {"Ge": [[4.224, 10.38, 1.345], [2.648, 2.293, 7.916], [13.35, 14.407, 10.579], [10.756, 4.919, 5.652], [6.117, 9.609, 4.819], [1.996, 5.26, 10.046], [3.005, 12.641, 0.487], [4.868, 7.13, 11.542], [14.232, 6.81, 0.054], [1.17, 1.894, 11.828], [2.577, 1.492, 2.338], [7.339, 5.893, 4.135], [9.912, 2.353, 14.264]], "Sb": [[11.069, 5.809, 12.608], [5.296, 10.423, 8.6], [9.172, 8.116, 0.903], [12.038, 4.341, 1.479], [3.739, 6.735, 7.018], [9.511, 0.12, 2.53], [7.15, 13.837, 9.489], [13.758, 13.123, 5.812], [9.598, 12.008, 5.106], [5.86, 2.665, 3.77], [14.047, 4.522, 8.021], [0.021, 12.864, 13.764], [10.448, 7.141, 8.823], [4.778, 1.562, 11.307], [7.872, 0.582, 13.603], [11.236, 11.899, 12.214], [5.365, 6.56, 0.204], [12.197, 10.425, 0.946]], "Se": [[2.56, 6.523, 11.927], [5.894, 7.684, 3.386], [2.694, 12.855, 13.317], [11.294, 13.584, 3.363], [11.013, 14.275, 11.04], [7.293, 4.363, 2.324], [5.302, 12.983, 7.888], [13.465, 4.683, 14.441], [0.178, 3.877, 10.796], [3.562, 3.574, 2.9], [3.836, 4.097, 8.997]], "Te": [[10.919, 8.875, 13.978], [6.035, 11.657, 3.198], [5.578, 14.116, 11.927], [7.806, 10.683, 10.63], [4.413, 14.803, 1.644], [8.482, 12.02, 13.052], [10.168, 10.917, 9.04], [6.659, 1.388, 8.476], [9.67, 6.962, 4.453], [10.908, 2.846, 11.817], [0.065, 10.251, 14.998], [13.359, 10.762, 8.392], [10.813, 2.695, 4.263], [14.123, 0.355, 8.362], [1.645, 7.391, 3.615], [1.094, 6.945, 8.211], [3.12, 2.088, 13.589], [0.761, 10.268, 7.431], [6.081, 2.286, 14.903], [11.698, 9.935, 5.606], [2.359, 0.482, 9.906], [14.769, 3.854, 2.839], [14.02, 0.038, 3.941], [12.856, 7.473, 2.118], [1.462, 6.08, 1.131], [4.507, 1.011, 6.566], [9.49, 10.616, 2.122], [2.091, 10.038, 3.085], [6.789, 8.913, 14.758], [3.396, 13.251, 3.953], [2.913, 10.247, 10.188], [8.29, 2.713, 10.893], [0.803, 3.083, 6.304], [14.415, 12.009, 10.826], [1.618, 0.368, 4.578], [9.681, 4.505, 8.014], [7.94, 9.814, 6.625], [14.149, 0.713, 12.634], [13.177, 5.88, 5.642], [12.854, 6.598, 10.105], [9.648, 1.024, 6.205], [1.356, 12.886, 6.619], [3.801, 9.623, 6.247], [0.552, 13.237, 1.361], [6.329, 4.37, 5.999], [11.907, 1.559, 0.641], [6.05, 5.241, 12.96], [0.532, 2.12, 0.863], [5.771, 7.012, 9.043], [12.085, 13.003, 14.649], [7.684, 14.772, 4.775], [9.47, 4.896, 14.941], [12.065, 2.344, 8.31], [14.551, 8.252, 13.114], [3.003, 8.092, 14.897], [4.839, 9.738, 12.19], [8.146, 13.756, 0.56], [10.202, 13.371, 7.615], [8.838, 6.826, 11.15], [13.768, 10.844, 4.033]]}}, "run_times": ["melt and quench on a learned NEP in LAMMPS, and an anneal on PET-MAD-S 1.6, 6 runs (98 to 102 atoms): 694 to 1,109 s each on 4 vCPUs (AMD EPYC, Intel Xeon).", "r²SCAN+rVV10 relaxation in VASP, 6 runs (98 to 102 atoms): 505 to 1,825 s each on 16 vCPUs (AMD EPYC, Intel Xeon).", "r²SCAN response to a field in VASP, 3 runs (98 to 102 atoms): 2,154 to 6,569 s each on 16 vCPUs (AMD EPYC).", "r²SCAN+rVV10 force constants in VASP, 3 runs (98 to 102 atoms): 633 to 697 s each on 16 vCPUs (AMD EPYC).", "r²SCAN+rVV10 elastic constants in VASP, 6 runs (98 to 102 atoms): 862 to 1,360 s each on 16 vCPUs (AMD EPYC, Intel Xeon).", "HSE06 levels in VASP, 4 runs (98 to 102 atoms): 172 to 281 s each on 16 vCPUs (AMD EPYC).", "r²SCAN optical spectrum in VASP, 4 runs (98 to 102 atoms): 492 to 925 s each on 16 vCPUs (AMD EPYC).", "r²SCAN response to a field in VASP, with no result: 92 s on 16 vCPUs (AMD EPYC)."]}